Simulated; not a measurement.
{"formula": "PbIn2S4", "space_group": "Pnma", "property": "surface energy and band edges", "of": {"face": "(0 0 1)", "termination": "S, with PbS at 0.78 Å beneath it as cut"}, "method": {"name": "r²SCAN on a slab, with HSE06 for the band edges that are marked so", "program": "dft", "known_error": "In our tests on ten faces, ionisation energies were on average 0.4 eV off in HSE06 and 0.8 in r²SCAN, and up to 1.1 and 1.7 too low (MgO), and seven faces' affinities 0.3 and 0.4 eV off on average, and up to 0.9 and 1.2; the surface energy is untested."}, "notes": ["The cut breaks 13.0 Pb–S (2.97 to 3.13 Å) and 4.3 In–S (2.63 Å) bonds per nm², for the two new faces together.", "The slab is bare and stoichiometric. A learned potential (PET-OMat) chose its cut and starting positions, from which r²SCAN relaxed it, with its middle held. A reconstruction may have been missed.", "The remaining notes are on the crystal's structure and ground state.", "With spin–orbit coupling a gap in r²SCAN is usually too narrow, so it needn't be nearer the real one than the gap without."], "caution": "Some of these results are doubtful; see the notes after them.", "values": {"surface_energy_J_per_m2": 0.4, "ionisation_energy_eV": 6.12, "electron_affinity_eV": 4.39, "ionisation_energy_hse06_eV": 6.37, "electron_affinity_hse06_eV": 4.23, "gap_at_face_eV": 1.73, "tensile_surface_stress_averaged_over_directions_N_per_m": 1.0, "outer_atoms_move_out_from_slab_middle_A": {"S": 0.04}}, "structure": {"cell": {"a": 11.902, "b": 3.867, "c": 13.746}, "sites": [["Pb", "4c", 0.2541, 0.25, 0.1621], ["In", "4c", 0.0689, 0.25, 0.3872], ["In", "4c", 0.0802, 0.25, 0.9018], ["S", "4c", 0.0882, 0.25, 0.5724], ["S", "4c", 0.2946, 0.25, 0.8363], ["S", "4c", 0.3768, 0.25, 0.528], ["S", "4c", 0.4629, 0.25, 0.2807]], "relaxed_in": "r²SCAN", "starting_structure": "a measured one from the Crystallography Open Database", "slab": {"atoms": 56, "thickness_A": 27.5, "surface_cell": {"a": 3.87, "b": 11.9, "gamma": 90.0}}}, "ground_state": {"method": "r²SCAN", "program": "dft", "energy_above_hull_meV_per_atom": 0, "magnetic_order": "none"}, "notes_on_the_results": {"notes": ["Relaxing forms new Pb–S bonds of 2.69 Å in place of severed ones.", "The surface stress isn't converged with thickness: a thinner slab gives 1.3 N/m.", "The values leave out spin–orbit coupling, which takes the crystal's gap from 1.73 to 1.61 eV, and can move both band edges.", "The remaining notes are on the crystal's structure and ground state.", "The crystal's relaxation moved far from the starting structure.", "Learned potentials relaxed some other structures of this formula and put them higher, and DFT didn't calculate them, so one may still be lower.", "Spin–orbit coupling narrows the gap in r²SCAN little, if at all. In our tests on such compounds of Pb, Bi or Po, that gap was typically 20 to 30% narrower than HSE06's, which may itself be too wide."]}, "run_times": {"this_property": ["The learned potential PET-OMat, first guess at the structure, which DFT may not use (28 atoms): 10 s on 4 vCPUs (AMD EPYC).", "The learned potential PET-OMat, screening and relaxations of candidate slabs, 3 runs (at most 128 atoms): from 60 s (1 face) to 9.1 min (13 faces) on 16 vCPUs, summing to 12 min.", "r²SCAN relaxation in a fixed cell, 9 runs (cell with vacuum): from 13 s (28 atoms, 10 k-points, 7 steps) to 4.4 min (112 atoms, 3 k-points, 12 steps) on 16 vCPUs, summing to 10 min.", "r²SCAN single point, 9 runs (28 atoms): from 19 s (4 k-points, cell with vacuum) to 78 s (12 k-points, cell with vacuum) on 4 vCPUs (Intel Xeon), summing to 7.1 min.", "r²SCAN single point, 13 runs: from 11 s (56 atoms, 18 k-points) to 13 min (168 atoms, 21 k-points, cell with vacuum) on 16 vCPUs, summing to 29 min.", "r²SCAN single point with band energies, 4 runs (12 k-points, cell with vacuum): from 40 s (56 atoms, bands at 21 k-points) to 1.9 min (84 atoms, bands at 15 k-points) on 16 vCPUs (AMD EPYC), summing to 4.5 min.", "r²SCAN single point with band energies, 2 runs (28 atoms, bands at 1 k-point): 26 s (12 k-points) and 34 s (24 k-points) on 4 vCPUs (Intel Xeon).", "HSE06 single point with band energies (28 atoms, 24 k-points, bands at 7 k-points): 53 s on 32 vCPUs (Intel Xeon).", "HSE06 single point, 4 runs (cell with vacuum): from 27 s (28 atoms, 4 k-points) to 85 s (56 atoms, 4 k-points) on 16 vCPUs (AMD EPYC), summing to 3.7 min.", "Together these used 17 vCPU-hours.", "These runs were for 5 cuts of its faces together."]}}